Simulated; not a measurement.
{"formula": "Rb2CaBe2S4", "space_group": "C2/m", "property": "effective masses", "method": {"name": "r²SCAN without spin–orbit coupling or phonons, as the bare bands' conductivity masses, averaged over each edge's carriers at 300 K", "program": "The DFT code and BoltzTraP2 26.3.1", "known_error": "In our tests against HSE06 with spin–orbit coupling, r²SCAN's mean masses were 8% off for the electrons of 12 semiconductors and 13% off for the holes of nine, which were mostly too light."}, "notes": ["A carrier's mass is the harmonic mean over directions.", "The distance to the next band is the least at one k-point, among the states within 0.1 eV of the edge.", "Coordinates of k are in the reciprocal axes of the conventional cell.", "The remaining notes are on the crystal's structure and ground state.", "The gap in r²SCAN is typically 20 to 30% too narrow, by our tests."], "structure": {"cell": {"a": 14.793, "b": 3.814, "c": 7.778, "beta": 110.47}, "sites": [["Rb", "4i", 0.129, 0, 0.5375], ["Ca", "2a", 0, 0, 0], ["Be", "4i", 0.3246, 0, 0.0341], ["S", "4i", 0.2079, 0, 0.1382], ["S", "4i", 0.4625, 0, 0.2215]], "relaxed_in": "r²SCAN", "starting_structure": "a calculated one from the Alexandria database"}, "values": {"electron_mass_mₑ": 0.65, "electron_masses_by_direction_mₑ": {"along b": 0.29, "at 11° from the normal to the ab plane": 1.0, "at 11° from a": 4.8}, "electron_density_of_states_mass_mₑ": 1.1, "effective_density_of_conduction_states_at_300_K_per_cm3": 2.9e+19, "conduction_bottom_at": "zone-boundary point k = (1, 0, 0)", "distance_to_the_next_conduction_band_eV": 0.24, "hole_mass_mₑ": 1.1, "hole_masses_by_direction_mₑ": {"along b": 0.39, "at 2° from the normal to the bc plane": 10, "at 2° from c": 39}, "hole_density_of_states_mass_mₑ": 3.3, "effective_density_of_valence_states_at_300_K_per_cm3": 1.5e+20, "valence_top_at": "zone-boundary point k = (1, 0, −0.5)", "distance_to_the_next_valence_band_eV": 0.25}, "ground_state": {"method": "r²SCAN", "program": "dft", "energy_above_hull_meV_per_atom": 43, "magnetic_order": "none"}, "run_times": {"this_property": ["r²SCAN single point with band energies (9 atoms, 48 k-points, bands at 86 k-points): 28 s on 4 vCPUs (Intel Xeon).", "r²SCAN single point with band energies, 4 runs (9 atoms, 48 k-points): from 8 s (bands at 211 k-points) to 16 s (bands at 320 k-points) on 16 vCPUs (Intel Xeon), summing to 43 s.", "BoltzTraP2, band interpolation and Boltzmann transport (9 atoms, 4 bands, 514 irreducible k-points): 5 s on 4 vCPUs (AMD EPYC).", "Together these used 14 vCPU-minutes."]}}